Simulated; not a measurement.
{"formula": "LaGa2", "space_group": "I4_1/amd", "property": "plasma frequency and Fermi velocity", "method": {"name": "r²SCAN", "program": "The DFT code and BoltzTraP2 26.3.1", "known_error": "In our tests on 28 metals, its plasma frequencies missed the measured ones by 13% in the median and were mostly too high, most of all in the magnets Fe and FeSn, at 1.7 and 2.6 times the measured."}, "notes": ["BoltzTraP2 interpolated the bands from 335 irreducible k-points. The sums over the Fermi surface are at 300 K, without spin–orbit coupling. The plasma frequency is Drude's, unscreened. All electrons are taken to have one mean free path λ, which isn't calculated. Correlations that make electrons heavier are left out."], "caution": "The crystal's structure or ground state is in some doubt; see the notes after the results.", "structure": {"origin_choice": 2, "cell": {"a": 4.362, "c": 15.004}, "sites": [["La", "4a", 0, 0.75, 0.125], ["Ga", "8e", 0, 0.25, 0.292]], "relaxed_in": "r²SCAN", "starting_structure": "a calculated one from the Alexandria database"}, "values": {"plasma_frequency_eV": 3.87, "rms_fermi_velocity_1e5_m_per_s": 4.97, "resistivity_times_mean_free_path_1e-16_ohm_m2": 16.8, "lowest_plasma_frequency_eV": 3.69, "highest_plasma_frequency_eV": 3.95, "resistivity_times_mean_free_path_along_best_axis_1e-16_ohm_m2": 16.5, "resistivity_times_mean_free_path_along_worst_axis_1e-16_ohm_m2": 17.6}, "ground_state": {"method": "r²SCAN", "program": "dft", "energy_above_hull_meV_per_atom": 23, "magnetic_order": "none"}, "notes_on_the_results": {"notes": ["The plasma frequency is 3.95 eV in the ab plane and 3.69 along c, with a root mean square of 3.87. On their own k-mesh, these sums have 0.55 states per eV and atom at the Fermi level.", "The resistivity times λ is 16.5 × 10⁻¹⁶ Ω m² in the ab plane and 17.6 along c, with a harmonic mean of 16.8.", "The remaining notes are on the crystal's structure and ground state.", "The crystal lies 23 meV per atom above another structure of this formula, a measured one (COD 8101139) in space group P6/mmm."]}, "run_times": {"this_property": ["r²SCAN single point with band energies, 2 runs (6 atoms, 400 k-points): 10 s (bands at 60 k-points) and 16 s (bands at 161 k-points) on 4 vCPUs (AMD EPYC).", "r²SCAN single point with band energies, 3 runs (6 atoms, 400 k-points): from 9 s to 11 s (both of those: bands at 320 k-points) on 16 vCPUs (AMD EPYC), summing to 30 s.", "BoltzTraP2, band interpolation and Boltzmann transport, 3 runs (6 atoms, 4 bands): from 3 s (60 irreducible k-points) to 4 s (335 irreducible k-points) on 4 vCPUs (AMD EPYC), summing to 11 s.", "Together these used 10 vCPU-minutes."]}}